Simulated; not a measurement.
{"formula": "NaPO3", "space_group": "P-1", "property": "point defect", "of": {"defect": "Na vacancy", "site": ["Na", "2i", 0.0551, 0.2516, 0.2799]}, "method": {"name": "HSE06 supercell at one k-point, with the atoms held where r²SCAN left them after a search in PBEsol, and corrected for its size", "program": "VASP 6.6.1, with our DFT code for the band gap and the permittivities, and pydefect 0.10.1 for the correction", "known_error": "This sort of defect wasn't checked systematically, but donors' levels deeper than 0.1 eV were 0.3 eV from measured ones on average, and anion vacancies' 0.5 eV; it binds localised holes less deeply than our study in r²SCAN, by up to 2 eV in the widest gaps."}, "notes": ["The remaining notes are on the crystal's structure and ground state.", "The gap in r²SCAN is typically 20 to 30% too narrow, by our tests."], "caution": "Some of these results are doubtful; see the notes after them.", "structure": {"cell": {"a": 7.017, "b": 7.066, "c": 7.832, "alpha": 93.61, "beta": 103.12, "gamma": 90.01}, "sites": [["Na", "2i", 0.0551, 0.2516, 0.2799], ["Na", "2i", 0.256, 0.4769, 0.0148], ["Na", "2i", 0.4215, 0.7434, 0.7017], ["P", "2i", 0.0405, 0.7369, 0.3187], ["P", "2i", 0.2806, 0.9461, 0.1162], ["P", "2i", 0.3792, 0.2644, 0.6784], ["O", "2i", 0.0431, 0.5623, 0.2016], ["O", "2i", 0.1271, 0.7334, 0.5099], ["O", "2i", 0.132, 0.9133, 0.2424], ["O", "2i", 0.1772, 0.1839, 0.7105], ["O", "2i", 0.2424, 0.8062, 0.962], ["O", "2i", 0.2755, 0.1541, 0.0956], ["O", "2i", 0.3658, 0.2694, 0.4873], ["O", "2i", 0.4415, 0.4381, 0.7968], ["O", "2i", 0.4893, 0.9124, 0.247]], "relaxed_in": "r²SCAN", "starting_structure": "a calculated one from the Materials Project"}, "values": {"host_band_gap_eV": 7.2, "stable_charges": [0, -1], "further_charges_may_be_stable": true, "transition_levels": [{"charges": "0/-1", "above_valence_band_eV": 0.94, "below_conduction_band_eV": 6.26}]}, "ground_state": {"method": "r²SCAN", "program": "our DFT code", "energy_above_hull_meV_per_atom": 0, "magnetic_order": "none"}, "notes_on_the_results": {"notes": ["Charges from +1 to −1 were calculated, in a supercell of 90 atoms whose images lie 10.0 Å apart. There, at one mean-value k-point, away from Γ, VASP relaxed eight defect structures with PBEsol, and then, with r²SCAN, the best at each charge that the defect held. A relaxation stops, often at its first step in the second functional, once it is predicted to gain under 4 meV more in the first or 8 meV in the second, and that gain is counted. One that runs out of steps may have up to 50 meV left. The size correction (after Kumagai and Oba) uses a static permittivity of 4.6 to 5.8 by axis. Of three sites it is on the one that is lowest at a charge of −1, by 0.03 and 0.20 eV in PBEsol. Its other charges were started only there, and on another site its levels may differ.", "VASP then ran HSE06 on two of the defect's structures and on the perfect cell, with the atoms held. Those are the states that were stable in r²SCAN or might become so, and the hybrid hasn't tested any other charge. The valence-band top is the perfect cell's highest level, moved by r²SCAN's step from its k-point to the true top, and the gap of 7.2 eV is HSE06's by our DFT code.", "As the Fermi level rises through the gap, the defect's charge goes from 0 to −1. (0/−1) lies 0.94 eV above the valence-band top and 6.26 eV below the conduction-band bottom. No positive state was found to be stable in the gap (but no starting structure put a second hole into the first one's distortion).", "Counting from the valence-band top, the study from r²SCAN's energies, in the same gap, has (0/−1) at 2.24 eV. That study's energy at a charge of 0 isn't plain r²SCAN's, whose self-interaction tends to spread a carrier. The trapped hole's energy is taken from its orbital, as calculated in the same structure without that carrier.", "At a charge of −1, its 6 nearest O (at first 2.30 to 2.49 Å away) move by up to 0.3 Å outwards. At a charge of 0, with one unpaired electron and 69% of the atoms' spin on one O, its 6 nearest O (at first 2.30 to 2.49 Å away) move by up to 0.3 Å outwards.", "With self-interaction taken out, the study in r²SCAN traps a hole 2.24 eV from the valence-band top, at a charge of 0. Methods can differ by half an eV or more on such a carrier, even on one structure.", "HSE06 often makes so wide a gap too narrow, by a few tenths of an eV or, in the widest, by over 2 eV, so levels may lie further from one edge or both than is given, and one just inside the true gap may be missed."]}, "run_times": {"this_property": ["Our DFT code, r²SCAN single point (30 atoms, 24 k-points): 26 s on 4 vCPUs (Intel Xeon Platinum 8259CL).", "Our DFT code, HSE06 single point with band energies (30 atoms, 18 k-points, bands at 1 k-point): 1.8 min on 16 vCPUs (AMD EPYC).", "Our DFT code, r²SCAN single point with band energies (30 atoms, 48 k-points, bands at 4 k-points): 10 s on 16 vCPUs (AMD EPYC).", "Our DFT code, r²SCAN DFPT Γ-point phonons, permittivity and Born charges with their ground state (30 atoms, 24 k-points, further k-points of its own for the field's response): 53 s on 16 vCPUs (AMD EPYC).", "pydefect, finite-size charge corrections, 17 runs: 2 to 7 s each on 4 vCPUs, summing to 54 s.", "Its runs, timed or not, include those on the perfect crystal, and the semilocal search for the defect's structures."]}}